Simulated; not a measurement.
{"formula": "C10H16BrN2O2S4Sb", "space_group": "P-1", "property": "relaxed structure and formation energy", "method": {"name": "r²SCAN+rVV10", "program": "dft", "known_error": "On molecular and organic crystals with hydrogen in our tests, none with a Hubbard U, it put 14 formation energies 0.1 eV per atom below their measured enthalpies, and made volumes 5% too small, on average. Its competing phases and elements may have used any of our builds. Put on one zero, their energies agreed within 0.13 meV per atom in nine of ten, but about one magnetic run in fifty ended in another state."}, "notes": ["The values with spin–orbit coupling rest on a further run, with no atom moved. All the others leave it out.", "The hull is built from a list of measured and predicted phases of these elements, in the same method. Most of those were relaxed by a learned potential and then loosely by DFT, which in a few left the potential's cell as it was.", "The formation energy leaves out zero-point energy, which matters with so much hydrogen.", "The cohesive energy is relative to free atoms, and not to free molecules.", "An organic compound can lie far above the hull and still keep, since its bonds change only over high barriers.", "The groups are judged by their atoms' distances, and leave out bonds to metals.", "A label such as N1 counts that element's sites, in the structure's order.", "Our list of phases has no other structure of this formula, so none was compared.", "In a crystal of molecules, the gap in r²SCAN+rVV10 was typically 35 to 45% narrower than by G₀W₀ in our tests."], "structure": {"cell": {"a": 6.33, "b": 11.027, "c": 13.102, "alpha": 70.28, "beta": 82.01, "gamma": 76.5}, "sites": [["N", "2i", 0.2114, 0.3066, 0.0528], ["N", "2i", 0.2828, 0.1489, 0.5946], ["H", "2i", 0.0582, 0.3369, 0.9126], ["H", "2i", 0.075, 0.7452, 0.9639], ["H", "2i", 0.112, 0.1062, 0.9268], ["H", "2i", 0.1089, 0.0252, 0.7143], ["H", "2i", 0.1132, 0.013, 0.5822], ["H", "2i", 0.2144, 0.0548, 0.0588], ["H", "2i", 0.2793, 0.9615, 0.3849], ["H", "2i", 0.2839, 0.9478, 0.2528], ["H", "2i", 0.3023, 0.8231, 0.0493], ["H", "2i", 0.3517, 0.8185, 0.7044], ["H", "2i", 0.3453, 0.1776, 0.7361], ["H", "2i", 0.4403, 0.3821, 0.932], ["H", "2i", 0.4465, 0.9061, 0.927], ["H", "2i", 0.5036, 0.9062, 0.5896], ["H", "2i", 0.5033, 0.2517, 0.6182], ["H", "2i", 0.4694, 0.6785, 0.9342], ["Sb", "2i", 0.0125, 0.5261, 0.6766], ["C", "2i", 0.0831, 0.2628, 0.9925], ["C", "2i", 0.1217, 0.3592, 0.13], ["C", "2i", 0.2019, 0.1321, 0.9792], ["C", "2i", 0.1947, 0.2452, 0.5108], ["C", "2i", 0.2107, 0.0235, 0.6398], ["C", "2i", 0.4062, 0.9111, 0.665], ["C", "2i", 0.3824, 0.956, 0.3111], ["C", "2i", 0.4352, 0.1647, 0.6616], ["C", "2i", 0.4383, 0.3034, 0.0099], ["C", "2i", 0.4614, 0.8286, 0.0059], ["O", "2i", 0.4124, 0.1407, 0.9279], ["O", "2i", 0.463, 0.0737, 0.2626], ["S", "2i", 0.0049, 0.2253, 0.4386], ["S", "2i", 0.1493, 0.6222, 0.8316], ["S", "2i", 0.2727, 0.3964, 0.4664], ["S", "2i", 0.287, 0.4145, 0.1933], ["Br", "2i", 0.1565, 0.7059, 0.2666]], "relaxed_in": "r²SCAN+rVV10", "before_relaxation": {"source": "a measured one from the Crystallography Open Database", "space_group": "P-1", "cell": {"a": 6.428, "b": 11.175, "c": 13.241, "alpha": 71.06, "beta": 81.8, "gamma": 76.92}, "sites": [["N", "2i", 0.2041, 0.3082, 0.0529], ["N", "2i", 0.2808, 0.1526, 0.5928], ["H", "2i", 0.05, 0.3311, 0.9233], ["H", "2i", 0.0643, 0.7428, 0.9689], ["H", "2i", 0.1049, 0.1163, 0.933], ["H", "2i", 0.1108, 0.0329, 0.7015], ["H", "2i", 0.1272, 0.0182, 0.5864], ["H", "2i", 0.1969, 0.0745, 0.0455], ["H", "2i", 0.3072, 0.9549, 0.3718], ["H", "2i", 0.3118, 0.9353, 0.2594], ["H", "2i", 0.3345, 0.8202, 0.0452], ["H", "2i", 0.3447, 0.8398, 0.6996], ["H", "2i", 0.3463, 0.1874, 0.7234], ["H", "2i", 0.4328, 0.375, 0.9421], ["H", "2i", 0.4651, 0.8901, 0.9418], ["H", "2i", 0.4857, 0.9143, 0.6031], ["H", "2i", 0.489, 0.2461, 0.6204], ["H", "2i", 0.4906, 0.6802, 0.9412], ["Sb", "2i", 0.0005, 0.5339, 0.6733], ["C", "2i", 0.0739, 0.2665, 0.9923], ["C", "2i", 0.1182, 0.357, 0.132], ["C", "2i", 0.1872, 0.1407, 0.9765], ["C", "2i", 0.1961, 0.2443, 0.5102], ["C", "2i", 0.2063, 0.0308, 0.6381], ["C", "2i", 0.3955, 0.9202, 0.6673], ["C", "2i", 0.3988, 0.9462, 0.3087], ["C", "2i", 0.4261, 0.1714, 0.6596], ["C", "2i", 0.4269, 0.306, 0.0091], ["C", "2i", 0.4773, 0.8228, 0.0101], ["O", "2i", 0.3961, 0.1478, 0.9261], ["O", "2i", 0.4836, 0.0596, 0.2597], ["S", "2i", 0.0126, 0.2235, 0.4381], ["S", "2i", 0.147, 0.627, 0.8267], ["S", "2i", 0.2747, 0.394, 0.4652], ["S", "2i", 0.2845, 0.4096, 0.1946], ["Br", "2i", 0.1643, 0.6932, 0.2722]]}}, "values": {"formation_energy_eV_per_atom": -0.194, "energy_above_hull_meV_per_atom": 204, "cohesive_energy_eV_per_atom": 4.26, "band_gap_eV": 3.08, "gap_is_direct": true, "least_direct_gap_eV": 3.08, "density_g_per_cm3": 2.09, "volume_Å3_per_atom": 11.6, "magnetic_order": "none", "formation_energy_with_spin_orbit_eV_per_atom": -0.193, "band_gap_with_spin_orbit_eV": 3.05, "least_direct_gap_with_spin_orbit_eV": 3.06, "covalent_groups_of_non_metals_per_formula_unit": {"C5H8NOS2": 2}, "dimensions_of_bonding": 0, "is_polar": false, "nearest_neighbours_Å": {"H–C": 1.09, "N–C": 1.32, "C–O": 1.42, "C–S": 1.7, "Sb–S": 2.49, "H–Br": 2.82}, "neighbours": {"N1 and N2": "3 C at 1.32 to 1.46 Å", "H1, H2, H3, H4, H5, H6, H7, H8, H9, H10, H11, H12, H13, H14, H15 and H16": "1 C at 1.09 to 1.10 Å", "Sb": "4 S at 2.49 to 2.89 Å and 1 Br at 2.83 Å", "C1, C5, C8 and C9": "2 H at 1.09 to 1.10 Å (109° apart), 1 N at 1.46 Å and 1 C at 1.52 Å (N–C–C 110°)", "C2 and C4": "1 N at 1.32 to 1.33 Å and 2 S at 1.70 to 1.74 Å", "C3, C6, C7 and C10": "2 H at 1.09 to 1.10 Å (109 to 111° apart), 1 O at 1.42 Å and 1 C at 1.52 Å (O–C–C 111 to 112°)", "O1 and O2": "2 C at 1.42 Å (110° apart)", "S1 and S2": "1 C at 1.70 to 1.72 Å and 1 Sb at 2.63 to 2.89 Å (C–S–Sb 82 to 86°)", "S3 and S4": "1 C at 1.74 Å and 1 Sb at 2.49 to 2.58 Å (C–S–Sb 88 to 94°)", "Br": "2 H at 2.82 and 2.90 Å (bonded to other atoms) and 1 Sb at 2.83 Å"}, "shortest_distances_of_other_pairs_Å": {"Sb–C": 3.05}, "lowest_mixture_of_other_formulas": [{"formula": "C", "share_of_atoms": 0.25}, {"formula": "NH4SbS2", "space_group": "C2/c", "share_of_atoms": 0.222, "formation_energy_eV_per_atom": -0.381, "structure_is_from": "our own calculations"}, {"formula": "H2O", "space_group": "R-3", "share_of_atoms": 0.167, "formation_energy_eV_per_atom": -1.067, "structure_is_from": "the Materials Project"}, {"formula": "NH4Br", "space_group": "P-43m", "share_of_atoms": 0.167, "formation_energy_eV_per_atom": -0.6, "structure_is_from": "the Materials Project"}, {"formula": "CH4", "space_group": "I-43m", "share_of_atoms": 0.139, "formation_energy_eV_per_atom": -0.258, "structure_is_from": "the Materials Project"}, {"formula": "S", "share_of_atoms": 0.056}], "energy_above_that_mixture_meV_per_atom": 204}, "measured": ["Measured at an unlisted temperature: a = 6.428 Å, b = 11.175 Å, c = 13.241 Å, α = 71.06°, β = 81.80° and γ = 76.92° (Acta Crystallographica E, 2007; COD 2216511). The relaxed volume is 4.4% smaller. In the measured cell, the relaxed fractional coordinates put every atom but H within 0.20 Å of its measured place, and every H within 0.25 Å. A measured place of H is often rough, above all where it was found with X-rays, which hardly see H and put it too near the atom that it is bonded to."], "notes_on_the_results": {"notes": ["DFT reaches this structure both by itself and after a learned potential has taken the relaxation's first steps. No distortion of lower symmetry was looked for, except any that an order of spins or orbitals brings, so the crystal may be unstable against one.", "The strongest bonds, judged by their lengths, form separate SbC₁₀O₂N₂H₁₆S₄Br groups, and the shortest contact between those is H–H at 2.39 Å. Between atoms other than H it is O–O at 3.07 Å.", "The formation energy is relative to N₂ molecules, H₂ molecules, rhombohedral Sb, graphite, O₂ molecules, orthorhombic S₈ and solid Br₂.", "No moments survive from a start with parallel spins.", "The band gap is direct, at the zone-boundary point k = (0.5, 0, 0). The conduction bands are as low at a point near k = (0.13, 0.42, 0.25), to within 0.01 eV. Here k is in the reciprocal axes of the conventional cell."]}, "run_times": {"relaxation_and_ground_state": ["The learned potential PET-MAD, first guess at the structure, which DFT may not use (72 atoms): 60 s on 4 vCPUs (AMD EPYC).", "r²SCAN+rVV10 single point, 3 runs (72 atoms, 12 k-points): from 12 s to 25 s (spin-polarised) on 16 vCPUs (Intel Xeon), summing to 62 s.", "r²SCAN+rVV10 relaxation, 4 runs (72 atoms): from 18 s to 67 s (both of those: 12 k-points, 10 steps) on 16 vCPUs, summing to 2.8 min.", "r²SCAN+rVV10 single point with band energies, 2 runs (72 atoms, 12 k-points): 41 s (bands at 61 k-points) and 45 s (bands at 53 k-points) on 16 vCPUs (Intel Xeon).", "r²SCAN+rVV10+SOC single point with band energies (72 atoms, 12 k-points, bands at 14 k-points): 44 s on 16 vCPUs (Intel Xeon).", "Together these used 99 vCPU-minutes."]}}